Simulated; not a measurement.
{"series": "SiI3OCH(CH3)2* → CH3CH(CH3)O* + SiI3*, on the clean faces of conductors", "what_changes": "the face", "about": "These values are gathered from the members' own records, and the series may have further members that aren't given here. A pair of members is compared in the methods that have both. The methods disagree on it if two put it in opposite orders, each by more than any stated margin, and it's otherwise too close to tell if one is within that margin. Signs are counted likewise. A percentage is null where the mean size is within the margin. Agreement between methods doesn't show that they're right.", "quantities": [{"quantity": "the reaction's energy, in eV"}, {"quantity": "the barrier, as the rise from the reactants to the highest of them, the top and the products, in eV", "methods_and_checks": ["Plane-wave PAW DFT. rev-vdW-DF2 made the structures and vibrations, from starts that learned potentials proposed, and r²SCAN+rVV10, optB88-vdW and RPBE are single points on those structures. optB88-vdW is close kin to rev-vdW-DF2, so their agreement shows little, and RPBE has no dispersion, so it binds large fragments too weakly. A star marks what is adsorbed. Each fragment is alone in its cell on a clean face, where a film that grows is crowded and rough. Energies are electronic, with no zero-point energy unless they say so. Against 15 barriers of small molecules on Ru, Rh, Ir and NiAl, derived from measurements (three are those of functionals that match molecular beams, one of them RPBE), the mean absolute error was 0.41 eV (46% of the mean size) in rev-vdW-DF2, 0.50 (55%) in r²SCAN+rVV10, 0.35 (39%) in optB88-vdW and 0.16 (18%) in RPBE. On average rev-vdW-DF2 put the 7 from the gas 0.56 eV (77%) too low, the 5 splittings on the surface 0.29 eV (31%) too low and the 3 recombinations 0.28 eV (22%) too high. In rev-vdW-DF2, 29 differences between them of over 0.2 eV (0.87 on average) were 58% off, and 86% had the right sign. So rev-vdW-DF2 missed our pass mark (0.2 eV and 25%, with differences under 50% off and 85% right in sign). RPBE met it. Trends between faces are barely tested. No measured case had a halogen, a precursor or a large ligand, or was on Mo or a silicide."], "members": [{"member": "C49-TiSi₂(021)", "note": "On the lowest proposed path DFT couldn't converge this step's saddle, so the barrier is only an estimate, which may be too high or too low. Further bonds part past its top. SiI3OCH(CH3)2* is taken as it lands from the gas, with no full bond from its Si to the slab. A form with one may be much lower, and may be the one in which it lands on another face. SiI3* moves an atom of the slab by 1.19 Å, so it doesn't simply lie on the face as that was cut. ", "r²SCAN+rVV10": 0.26, "optB88-vdW": 0.19, "RPBE": 0.59}, {"member": "C54-TiSi₂(111)", "note": "On the lowest proposed path DFT couldn't converge this step's saddle, so the barrier is only an estimate, which may be too high or too low. SiI3OCH(CH3)2* is taken as it lands from the gas, with no full bond from its Si to the slab. A form with one may be much lower, and may be the one in which it lands on another face.", "rev-vdW-DF2": 0.59, "r²SCAN+rVV10": 0.9, "optB88-vdW": 0.58, "RPBE": 1.12}, {"member": "C54-TiSi₂(131)", "note": "On PET-MAD the molecule broke as it landed in 53 of 112 tries, so it probably also has a faster way to split than this one.", "rev-vdW-DF2": 0.48, "r²SCAN+rVV10": 0.61, "optB88-vdW": 0.5, "RPBE": 0.42}, {"member": "Ti₅Si₃(0001)", "note": "Further bonds part past its top. SiI3OCH(CH3)2* has no spin in r²SCAN+rVV10, which would make the slab a stronger magnet. Its energy includes rev-vdW-DF2's change with spin less the clean slab's, of -0.01 eV. SiI3OCH(CH3)2* had the program's warning on its electronic state: unconfirmed state. CH3CH(CH3)O* has no spin in r²SCAN+rVV10, which would make the slab a stronger magnet. Its energy includes rev-vdW-DF2's change with spin less the clean slab's, of -0.03 eV. CH3CH(CH3)O* had the program's warning on its electronic state: unconfirmed state. SiI3* has no spin in r²SCAN+rVV10, which would make the slab a stronger magnet. Its energy includes rev-vdW-DF2's change with spin less the clean slab's, of -0.01 eV. SiI3* had the program's warning on its electronic state: unconfirmed state. The top has no spin in r²SCAN+rVV10, which would make the slab a stronger magnet. Its energy includes rev-vdW-DF2's change with spin less the clean slab's, of -0.01 eV. The top had the program's warning on its electronic state: unconfirmed state. On PET-MAD the molecule broke as it landed in 81 of 112 tries, so it probably also has a faster way to split than this one.", "rev-vdW-DF2": 0.52, "r²SCAN+rVV10": 0.67, "optB88-vdW": 0.53, "RPBE": 0.51}]}]}